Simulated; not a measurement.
{"formula": "YAl2", "space_group": "Fd-3m", "property": "the elastic constants, and the bulk, shear and Young's moduli", "method": {"name": "small strains, starting from the crystal as relaxed in revPBE", "program": "our DFT code", "run_in": "revPBE", "as_run": ["Our DFT code strained the relaxed crystal, in revPBE."], "in_general": "The cell is strained slightly along each independent direction, its atoms are relaxed, and the elastic constants are read from the stresses, in the ground state's own method and magnetic order. The moduli are Hill's means for a dense polycrystal at 0 K. They say how a perfect crystal gives at first, and nothing of when it yields or breaks. Our DFT code, VASP or ABINIT gives the forces and stresses, and our own scripts fit the constants to them. Outside our DFT code they also relax the atoms, and they correct VASP's stress for its cutoff."}, "notes": ["Our DFT code strained the relaxed crystal, in revPBE."], "values": {"bulk_modulus_in_GPa": 77, "shear_modulus_in_GPa": 59, "Young's_modulus_in_GPa": 142}, "structure": {"origin_choice": 2, "cell": {"a": 7.922}, "sites": [["Y", "8a", 0.125, 0.125, 0.125], ["Al", "16d", 0.5, 0.5, 0.5]], "relaxed_in": "revPBE", "starting_structure": "a calculated one from the Materials Project"}, "notes_on_the_results": {"notes": ["Elastic constants in GPa (atoms relaxed under strains of about 2%): C₁₁ = 167, C₁₂ = 32.4, C₄₄ = 54.6.", "A polycrystal, by Hill's mean: bulk modulus 77.2 GPa, shear modulus 59.3 GPa, Young's modulus 142 GPa, Poisson's ratio 0.19."]}, "run_times": {"this_calculation": ["Our DFT code, revPBE relaxation in a fixed cell for the elastic constants, 2 runs (6 atoms, 12×12×12 k-mesh, 3 steps): 17 to 20 s each on 16 vCPUs (Intel Xeon)."]}}